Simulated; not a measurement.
{"series": "Core levels of the products of the adsorption of compounds of Ga on bare Rh(111)", "what_changes": "the ligands", "about": "These values are gathered from the members' own records, and the series may have further members that aren't given here. A pair of members is compared in the methods that have both. The methods disagree on it if two put it in opposite orders, each by more than any stated margin, and it's otherwise too close to tell if one is within that margin. Signs are counted likewise. A percentage is null where the mean size is within the margin. Agreement between methods doesn't show that they're right.", "quantities": [{"quantity": "Ga 2p3/2 binding energy from the Fermi level, in eV", "methods_and_checks": ["Plane-wave PAW DFT in VASP 6.6.1, as the difference of total energies with and without a core hole, corrected on a surface for the hole's periodic images. Each functional takes the same structure, which r²SCAN+rVV10 in our DFT code relaxed, mostly from a learned potential's proposal. Each element's binding energies are tied to one measured line, so the functionals' agreement on their size shows little, and it's their changes between members that test them. The runs have a frozen core, and on our test molecules r²SCAN's 2p shifts of Al, Si, P and S were on average 6 to 7% larger than all-electron PySCF's, by up to 0.6 eV, and some metals' were off by as large a share or more. A small shift whose initial- and final-state parts nearly cancel can be off by a larger one. A member with unlike atoms of an element gives the sort that its note names. Unless the quantity names an element, that atom can be of another element from one member to the next, as the one that binds comes first. Outside metals each face has its own zero, its vacuum level, so a change of binding energy between faces includes that of their potentials, and spectra wouldn't show it as it stands. Members can differ in their site and coverage, and their own records have the known errors."], "members": [{"member": "GaCl3", "note": "2p3/2 of Ga in ClGa, bonded to Cl, and to 3 Rh of the surface; its sort is unchecked against measurements", "r²SCAN": 1116.41, "RPBE": 1116.41, "PBEsol": 1116.39}, {"member": "GaMe3", "note": "2p3/2 of Ga in CH3Ga, bonded to C, and to 3 Rh of the surface; its sort is unchecked against measurements", "r²SCAN": 1116.1, "RPBE": 1116.12, "PBEsol": 1116.1}, {"member": "GaEt3", "note": "2p3/2 of Ga in C2H5Ga, bonded to C, and to 3 Rh of the surface; its sort is unchecked against measurements", "r²SCAN": 1116.07, "RPBE": 1116.09, "PBEsol": 1116.06}], "agreement": {"margin": 0.1, "all methods": {"on_each_member's_sign": {"agree": 3, "disagree": 0}, "on_each_pair's_order": {"agree": 2, "disagree": 0, "too_close_to_tell": 1}}, "RPBE against r²SCAN": {"on_each_member's_sign": {"agree": 3, "disagree": 0}, "on_each_pair's_order": {"agree": 2, "disagree": 0, "too_close_to_tell": 1}, "mean_difference": 0.0133, "mean_absolute_difference_as_percent_of_the_mean_size": 0.0, "mean_absolute_difference_in_changes_between_members_as_percent_of_their_mean_size": 5.9}, "PBEsol against r²SCAN": {"on_each_member's_sign": {"agree": 3, "disagree": 0}, "on_each_pair's_order": {"agree": 2, "disagree": 0, "too_close_to_tell": 1}, "mean_difference": -0.01, "mean_absolute_difference_as_percent_of_the_mean_size": 0.0, "mean_absolute_difference_in_changes_between_members_as_percent_of_their_mean_size": 5.9}}}, {"quantity": "shift from the substrate's own line, of a surface atom that the species has changed, in eV", "methods_and_checks": ["Plane-wave PAW DFT in VASP 6.6.1, as the difference of total energies with and without a core hole, corrected on a surface for the hole's periodic images. Each functional takes the same structure, which r²SCAN+rVV10 in our DFT code relaxed, mostly from a learned potential's proposal. Each element's binding energies are tied to one measured line, so the functionals' agreement on their size shows little, and it's their changes between members that test them. The runs have a frozen core, and on our test molecules r²SCAN's 2p shifts of Al, Si, P and S were on average 6 to 7% larger than all-electron PySCF's, by up to 0.6 eV, and some metals' were off by as large a share or more. A small shift whose initial- and final-state parts nearly cancel can be off by a larger one. A member with unlike atoms of an element gives the sort that its note names. Unless the quantity names an element, that atom can be of another element from one member to the next, as the one that binds comes first. Outside metals each face has its own zero, its vacuum level, so a change of binding energy between faces includes that of their potentials, and spectra wouldn't show it as it stands. Members can differ in their site and coverage, and their own records have the known errors."], "members": [{"member": "GaCl3", "note": "3d5/2 of surface Rh bonded to 9 Rh, and to Cl of the species; its sort is unchecked against measurements", "r²SCAN": -0.29, "RPBE": -0.3, "PBEsol": -0.29}, {"member": "GaMe3", "note": "3d5/2 of surface Rh bonded to 9 Rh, and to C and Ga of the species; its sort is unchecked against measurements", "r²SCAN": -0.09, "RPBE": -0.13, "PBEsol": -0.15}, {"member": "GaEt3", "note": "3d5/2 of surface Rh bonded to 9 Rh, and to C of the species; its sort is unchecked against measurements", "r²SCAN": -0.15, "RPBE": -0.18, "PBEsol": -0.2}], "agreement": {"margin": 0.1, "all methods": {"on_each_member's_sign": {"agree": 2, "disagree": 0, "too_close_to_tell": 1}, "on_each_pair's_order": {"agree": 1, "disagree": 0, "too_close_to_tell": 2}}, "RPBE against r²SCAN": {"on_each_member's_sign": {"agree": 2, "disagree": 0, "too_close_to_tell": 1}, "on_each_pair's_order": {"agree": 2, "disagree": 0, "too_close_to_tell": 1}, "mean_difference": -0.0267, "mean_absolute_difference_as_percent_of_the_mean_size": 15.1, "mean_absolute_difference_in_changes_between_members_as_percent_of_their_mean_size": 15.0}, "PBEsol against r²SCAN": {"on_each_member's_sign": {"agree": 2, "disagree": 0, "too_close_to_tell": 1}, "on_each_pair's_order": {"agree": 1, "disagree": 0, "too_close_to_tell": 2}, "mean_difference": -0.0367, "mean_absolute_difference_as_percent_of_the_mean_size": 20.8, "mean_absolute_difference_in_changes_between_members_as_percent_of_their_mean_size": 30.0}}}, {"quantity": "shift of the named atom's line from the free molecule's, in eV", "methods_and_checks": ["Plane-wave PAW DFT in VASP 6.6.1, as the difference of total energies with and without a core hole, corrected on a surface for the hole's periodic images. Each functional takes the same structure, which r²SCAN+rVV10 in our DFT code relaxed, mostly from a learned potential's proposal. Each element's binding energies are tied to one measured line, so the functionals' agreement on their size shows little, and it's their changes between members that test them. The runs have a frozen core, and on our test molecules r²SCAN's 2p shifts of Al, Si, P and S were on average 6 to 7% larger than all-electron PySCF's, by up to 0.6 eV, and some metals' were off by as large a share or more. A small shift whose initial- and final-state parts nearly cancel can be off by a larger one. A member with unlike atoms of an element gives the sort that its note names. Unless the quantity names an element, that atom can be of another element from one member to the next, as the one that binds comes first. Outside metals each face has its own zero, its vacuum level, so a change of binding energy between faces includes that of their potentials, and spectra wouldn't show it as it stands. Members can differ in their site and coverage, and their own records have the known errors."], "members": [{"member": "GaMe3", "note": "2p3/2 of Ga in CH3Ga, bonded to C, and to 3 Rh of the surface; counted from free GaMe3's Ga bonded to 3 C; its sort is unchecked against measurements", "r²SCAN": -1.93, "RPBE": -1.92, "PBEsol": -1.69}, {"member": "GaEt3", "note": "2p3/2 of Ga in C2H5Ga, bonded to C, and to 3 Rh of the surface; counted from free GaEt3's Ga bonded to 3 C; its sort is unchecked against measurements", "r²SCAN": -1.56, "RPBE": -1.55, "PBEsol": -1.32}], "agreement": {"margin": 0.1, "all methods": {"on_each_member's_sign": {"agree": 2, "disagree": 0}, "on_each_pair's_order": {"agree": 1, "disagree": 0}}, "RPBE against r²SCAN": {"on_each_member's_sign": {"agree": 2, "disagree": 0}, "on_each_pair's_order": {"agree": 1, "disagree": 0}, "mean_difference": 0.01, "mean_absolute_difference_as_percent_of_the_mean_size": 0.6, "mean_absolute_difference_in_changes_between_members_as_percent_of_their_mean_size": 0.0}, "PBEsol against r²SCAN": {"on_each_member's_sign": {"agree": 2, "disagree": 0}, "on_each_pair's_order": {"agree": 1, "disagree": 0}, "mean_difference": 0.24, "mean_absolute_difference_as_percent_of_the_mean_size": 13.8, "mean_absolute_difference_in_changes_between_members_as_percent_of_their_mean_size": 0.0}}}, {"quantity": "C 1s binding energy from the Fermi level, in eV", "methods_and_checks": ["Plane-wave PAW DFT in VASP 6.6.1, as the difference of total energies with and without a core hole, corrected on a surface for the hole's periodic images. Each functional takes the same structure, which r²SCAN+rVV10 in our DFT code relaxed, mostly from a learned potential's proposal. Each element's binding energies are tied to one measured line, so the functionals' agreement on their size shows little, and it's their changes between members that test them. The runs have a frozen core, and on our test molecules r²SCAN's 2p shifts of Al, Si, P and S were on average 6 to 7% larger than all-electron PySCF's, by up to 0.6 eV, and some metals' were off by as large a share or more. A small shift whose initial- and final-state parts nearly cancel can be off by a larger one. A member with unlike atoms of an element gives the sort that its note names. Unless the quantity names an element, that atom can be of another element from one member to the next, as the one that binds comes first. Outside metals each face has its own zero, its vacuum level, so a change of binding energy between faces includes that of their potentials, and spectra wouldn't show it as it stands. Members can differ in their site and coverage, and their own records have the known errors."], "members": [{"member": "GaMe3", "note": "1s of C in CH3, bonded to 3 H, and to 3 Rh of the surface; its sort is unchecked against measurements", "r²SCAN": 284.06, "RPBE": 284.15, "PBEsol": 284.2}, {"member": "GaEt3", "note": "1s of C in C2H5, bonded to 2 H and C, and to 2 Rh of the surface; its sort is unchecked against measurements", "r²SCAN": 283.88, "RPBE": 283.94, "PBEsol": 284.01}], "agreement": {"margin": 0.1, "all methods": {"on_each_member's_sign": {"agree": 2, "disagree": 0}, "on_each_pair's_order": {"agree": 1, "disagree": 0}}, "RPBE against r²SCAN": {"on_each_member's_sign": {"agree": 2, "disagree": 0}, "on_each_pair's_order": {"agree": 1, "disagree": 0}, "mean_difference": 0.075, "mean_absolute_difference_as_percent_of_the_mean_size": 0.0, "mean_absolute_difference_in_changes_between_members_as_percent_of_their_mean_size": 16.7}, "PBEsol against r²SCAN": {"on_each_member's_sign": {"agree": 2, "disagree": 0}, "on_each_pair's_order": {"agree": 1, "disagree": 0}, "mean_difference": 0.135, "mean_absolute_difference_as_percent_of_the_mean_size": 0.0, "mean_absolute_difference_in_changes_between_members_as_percent_of_their_mean_size": 5.6}}}]}